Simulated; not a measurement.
{"formula": "Ag2IrO4", "space_group": "C2/m", "property": "Mössbauer parameters", "of": {"nucleus": "193Ir"}, "method": {"name": "r²SCAN", "program": "dft", "known_error": "These runs use the DFT code's usual PAW data, as the ground state did."}, "notes": ["The hyperfine field rests on the calculated magnetic order, leaves out its orbital and dipolar parts, which can be as large, and isn't given as a value. It has hardly been tested at this nucleus, and may be several times off.", "Spin–orbit coupling is left out, which can move the gradients at and beside Ir. In our tests it moved some heavy elements' by next to nothing, and Bi's in Bi₂Se₃ by over half.", "The gradients are those of the magnetic state, whose order, uneven filling of the orbitals or slight distortion can give a site a gradient or an asymmetry that the structure's symmetry forbids.", "The gradient at Ir depends on how its open d shell is filled, which spin–orbit coupling, left out here, can change. In our tests on four salts of Fe with nearly degenerate d orbitals, the splittings were mostly 1.6 to 3 times too large.", "The remaining notes are on the crystal's structure and ground state.", "Without a U, r²SCAN can turn an insulating oxide or halide with moments into a metal.", "The magnetic orders were compared without spin–orbit coupling, which is strong on Ir, and can change which is lowest.", "r²SCAN can give a metal moments that are too large, or that the real one lacks, and can choose the wrong order."], "caution": "The crystal's structure or ground state is in some doubt; see the notes after the results.", "values": {"sites": {"Ir": {"isomer_shift_mm_per_s": 0.38, "quadrupole_splitting_mm_per_s": -1.62, "Vzz_1e21_V_per_m2": -10.1, "asymmetry": 0.51, "Vzz_axis": "at 29° to its shortest bond (to O)", "contact_hyperfine_field_T": null}}}, "structure": {"cell": {"a": 12.238, "b": 3.099, "c": 5.064, "beta": 111.99}, "sites": [["Ag", "4i", 0.3052, 0, 0.3399], ["Ir", "2a", 0, 0, 0], ["O", "4i", 0.1463, 0, 0.9676], ["O", "4i", 0.4504, 0, 0.7359]], "relaxed_in": "r²SCAN", "starting_structure": "a calculated one from the Alexandria database"}, "ground_state": {"method": "r²SCAN", "program": "dft", "energy_above_hull_meV_per_atom": 2, "magnetic_order": "ferromagnetic", "kind_of_order_is_decided_in_this_method": false}, "notes_on_the_results": {"notes": ["The parameters are for atoms at rest. Velocities are for the γ ray of 73 keV. The splitting has the sign of eQVzz, for the ground level's tabulated quadrupole moment Q of +751 mb (Stone, IAEA, INDC(NDS)-0833, 2021).", "At Ir the calculation gives a contact hyperfine field of −23.9 T, counted as positive along the crystal's net spin moment.", "By Löwdin's projections in the DFT code, Ir's d orbitals hold 6.73 electrons, and dxy + dx²−y² − (dxz + dyz)/2 − dz² is +0.17, with z along the axis of Vzz. These counts move charge from anions to cations, so they compare only between sites with like neighbours, and to about 0.03 electron. A positive imbalance makes Vzz more positive, but uneven p orbitals, which aren't counted, often outweigh it.", "The isomer shift is against Ir metal, from the density at the nucleus by a straight line that is fitted to the measured shifts of 7 sites. So few sites make the known error itself unsure, and five of them are complex ions, which we calculated in salts of our own choice.", "The remaining notes are on the crystal's structure and ground state.", "The magnetic order is undecided, since the lowest states are too close to rank with confidence."]}, "run_times": {"this_property": ["r²SCAN single point with electric field gradients (7 atoms, 5,040 k-points, spin-polarised): 82 s on 16 vCPUs (Intel Xeon).", "r²SCAN single point with electric field gradients on a coarser k-mesh as a check (7 atoms, 2,496 k-points, spin-polarised): 3.1 min on 16 vCPUs (Intel Xeon).", "r²SCAN single point (7 atoms, 1,280 k-points, spin-polarised): 47 s on 16 vCPUs (AMD EPYC).", "Together these used 85 vCPU-minutes."]}}